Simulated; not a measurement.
{"formula": "Na2Mg(SeO4)2·2H2O", "space_group": "P-1", "property": "effective masses", "method": {"name": "r²SCAN without spin–orbit coupling or phonons, as the bare bands' conductivity masses, averaged over each edge's carriers at 300 K", "program": "The DFT code and BoltzTraP2 26.3.1", "known_error": "We have no test on bands as narrow as its holes', whose masses depend strongly on the functional, and whose real carriers often hop as small polarons, while in our tests the electrons' masses of 12 semiconductors were 8% off HSE06's."}, "notes": ["A carrier's mass is the harmonic mean over directions.", "The distance to the next band is the least at one k-point, among the states within 0.1 eV of the edge.", "Coordinates of k are in the reciprocal axes of the conventional cell.", "The remaining notes are on the crystal's structure and ground state.", "The gap in r²SCAN is typically 20 to 30% too narrow, by our tests."], "values": {"electron_mass_mₑ": 0.56, "electron_masses_by_direction_mₑ": {"at 14° from [1−1−1]": 0.54, "at 10° from [01−1]": 0.56, "at 15° from [111]": 0.58}, "electron_density_of_states_mass_mₑ": 0.55, "effective_density_of_conduction_states_at_300_K_per_cm3": 1e+19, "conduction_bottom_at": "Γ", "distance_to_the_next_conduction_band_eV": 1.23, "hole_mass_mₑ": 6.9, "hole_masses_by_direction_mₑ": {"at 15° from [10−1]": 4.0, "at 19° from b": 9.1, "at 4° from [111]": 13}, "hole_density_of_states_mass_mₑ": 7.2, "effective_density_of_valence_states_at_300_K_per_cm3": 4.9e+20, "valence_top_at": "zone-boundary point k = (0, 0.5, −0.5)", "distance_to_the_next_valence_band_eV": 0.0}, "structure": {"cell": {"a": 5.533, "b": 5.918, "c": 7.191, "alpha": 108.45, "beta": 98.67, "gamma": 107.39}, "sites": [["Na", "2i", 0.3405, 0.7171, 0.2521], ["Mg", "1a", 0, 0, 0], ["H", "2i", 0.079, 0.1545, 0.7002], ["H", "2i", 0.1419, 0.1202, 0.3901], ["Se", "2i", 0.3331, 0.6662, 0.7594], ["O", "2i", 0.068, 0.9588, 0.2703], ["O", "2i", 0.0912, 0.6678, 0.8705], ["O", "2i", 0.2846, 0.3643, 0.6274], ["O", "2i", 0.3501, 0.8319, 0.6163], ["O", "2i", 0.3919, 0.2301, 0.058]], "relaxed_in": "r²SCAN", "starting_structure": "a calculated one from the Open Quantum Materials Database"}, "ground_state": {"method": "r²SCAN", "program": "dft", "energy_above_hull_meV_per_atom": 0, "magnetic_order": "none"}, "run_times": {"this_property": ["r²SCAN single point with band energies, 5 runs (19 atoms, 48 k-points): from 7 s (bands at 136 k-points) to 13 s (bands at 320 k-points) on 16 vCPUs (AMD EPYC), summing to 53 s.", "BoltzTraP2, band interpolation and Boltzmann transport (19 atoms, 7 bands, 651 irreducible k-points): 10 s on 4 vCPUs (AMD EPYC).", "Together these used 15 vCPU-minutes."]}}